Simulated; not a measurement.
{"formula": "Cr3Ni2Rh6", "space_group": "P-1", "property": "Bader charges", "method": {"name": "r²SCAN, with Bader's analysis of the density", "program": "our DFT code", "known_error": "In our tests on over 100 crystals, our DFT code's and VASP's mean charges of an element differed by 0.01 e in the median, and by about 0.3 e at most, in perchlorates, where our DFT code's match a calculation with all the electrons."}, "notes": ["Sites are numbered by element in the order of the structure's list, and are given only where an element's atoms differ by 0.05 e or more.", "A Bader charge is not an oxidation state: in a salt it's usually smaller, and in an alloy it also counts how the atoms share the space.", "Our own script averages the atoms' charges, and gives any maximum of the density on a bond between two like atoms of a non-metal or metalloid to those atoms.", "Electrons between the atoms, as in an electride, count as an atom's unless the density has a maximum there.", "The remaining notes are on the crystal's structure and ground state.", "r²SCAN puts the magnetic metals Cr, Fe and Co too low in energy beside many of their compounds, so one that has been made can seem unstable, most of all where that element is among its competing phases.", "r²SCAN can give a metal moments that are too large, or that the real one lacks, and can choose the wrong order."], "structure": {"cell": {"a": 4.567, "b": 5.918, "c": 5.941, "alpha": 107.96, "beta": 104.74, "gamma": 97.83}, "sites": [["Cr", "1a", 0, 0, 0], ["Cr", "2i", 0.3661, 0.2669, 0.4614], ["Ni", "2i", 0.4543, 0.086, 0.8208], ["Rh", "2i", 0.0979, 0.8213, 0.366], ["Rh", "2i", 0.1893, 0.6426, 0.7297], ["Rh", "2i", 0.2723, 0.4529, 0.0879]], "relaxed_in": "r²SCAN", "starting_structure": "a calculated one from the Alexandria database"}, "values": {"mean_charges_e": {"Cr": 0.87, "Ni": -0.07, "Rh": -0.41}, "charges_of_unlike_sites_e": {"Rh1": -0.47, "Rh2": -0.43, "Rh3": -0.34}, "mean_basin_volumes_Å3": {"Cr": 10.1, "Ni": 11.4, "Rh": 15.1}}, "ground_state": {"method": "r²SCAN", "program": "our DFT code", "energy_above_hull_meV_per_atom": 72, "magnetic_order": "antiferromagnetic"}, "run_times": {"this_property": ["Our DFT code, r²SCAN single point with Bader charges (22 atoms, 324 k-points, spin-polarised): 4.8 min on 16 vCPUs (Intel Xeon)."]}}